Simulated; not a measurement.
{"formula": "Cu3V2O8", "space_group": "P-1", "property": "shifts of the vibrations at Γ with pressure", "method": {"name": "harmonic modes at Γ, from force constants by displacements in r²SCAN, in cells with 2% less and more volume, with the shape and atoms relaxed, in the same magnetic order", "program": "The DFT code, with our own scripts for the modes and their slopes", "known_error": "We haven't tested a magnet's slopes against measurement, but in 14 insulators without moments, half of 62 measured slopes, all under 10 cm⁻¹ per GPa, were met within 0.4."}, "notes": ["A Grüneisen parameter is −d ln ν/d ln V, and a slope is that times the frequency over the bulk modulus, both at zero pressure and 0 K.", "In our tests, two codes' Grüneisen parameters differed by up to 0.15 for lines above 170 cm⁻¹, and mostly by up to 0.4 for those from 90 to 150, and none under 90 was compared. For a line near 90 cm⁻¹ that pressure softens fast, they were −5.9 and −4.4.", "Polar modes are taken at their transverse frequencies.", "The cell's angles change too, so the axes' changes needn't add up to the volume's.", "The remaining notes are on the crystal's structure and ground state.", "r²SCAN can choose the wrong magnetic order, or give one to a crystal that really has none."], "caution": "Some of these results are doubtful; see the notes after them.", "values": {"highest_mode_slope_cm-1_per_GPa": 4.0, "highest_mode_gruneisen_parameter": 0.21, "least_gruneisen_parameter_of_modes_from_50_cm-1": null, "modes": [{"frequency_cm-1": 76, "symmetry": "Ag", "allowed_in": "Raman", "gruneisen_parameter": null, "slope_cm-1_per_GPa": null, "kinetic_energy_and_motion": "Cu 86%"}, {"frequency_cm-1": 82, "symmetry": "Au", "allowed_in": "infrared", "gruneisen_parameter": null, "slope_cm-1_per_GPa": null, "kinetic_energy_and_motion": "Cu 77%, O 18%"}, {"frequency_cm-1": 114, "symmetry": "Ag", "allowed_in": "Raman", "gruneisen_parameter": 0.0, "slope_cm-1_per_GPa": 0.0, "kinetic_energy_and_motion": "O 59%, V 21%, Cu 20%"}, {"frequency_cm-1": 125, "symmetry": "Au", "allowed_in": "infrared", "gruneisen_parameter": -0.1, "slope_cm-1_per_GPa": -0.2, "kinetic_energy_and_motion": "Cu 69%, O 26%"}, {"frequency_cm-1": 148, "symmetry": "Ag", "allowed_in": "Raman", "gruneisen_parameter": 0.0, "slope_cm-1_per_GPa": 0.1, "kinetic_energy_and_motion": "V 44%, O 36%, Cu 20%; shifts VO₄ groups"}, {"frequency_cm-1": 167, "symmetry": "Au", "allowed_in": "infrared", "gruneisen_parameter": -0.9, "slope_cm-1_per_GPa": -3.1, "kinetic_energy_and_motion": "O 50%, Cu 39%"}, {"frequency_cm-1": 168, "symmetry": "Ag", "allowed_in": "Raman", "gruneisen_parameter": 0.7, "slope_cm-1_per_GPa": 2.4, "kinetic_energy_and_motion": "O 53%, V 25%, Cu 22%"}, {"frequency_cm-1": 182, "symmetry": "Ag", "allowed_in": "Raman", "gruneisen_parameter": 0.33, "slope_cm-1_per_GPa": 1.2, "kinetic_energy_and_motion": "O 49%, Cu 34%, V 17%"}, {"frequency_cm-1": 199, "symmetry": "Au", "allowed_in": "infrared", "gruneisen_parameter": 0.1, "slope_cm-1_per_GPa": 0.4, "kinetic_energy_and_motion": "Cu 63%, O 29%"}, {"frequency_cm-1": 213, "symmetry": "Ag", "allowed_in": "Raman", "gruneisen_parameter": -0.1, "slope_cm-1_per_GPa": -0.4, "kinetic_energy_and_motion": "O 71%, Cu 23%"}, {"frequency_cm-1": 223, "symmetry": "Au", "allowed_in": "infrared", "gruneisen_parameter": 0.09, "slope_cm-1_per_GPa": 0.4, "kinetic_energy_and_motion": "O 46%, Cu 34%, V 20%"}, {"frequency_cm-1": 247, "symmetry": "Au", "allowed_in": "infrared", "gruneisen_parameter": -0.3, "slope_cm-1_per_GPa": -1.5, "kinetic_energy_and_motion": "O 67%, Cu 25%"}, {"frequency_cm-1": 250, "symmetry": "Ag", "allowed_in": "Raman", "gruneisen_parameter": 0.44, "slope_cm-1_per_GPa": 2.3, "kinetic_energy_and_motion": "O 57%, Cu 27%, V 15%"}, {"frequency_cm-1": 270, "symmetry": "Au", "allowed_in": "infrared", "gruneisen_parameter": -0.11, "slope_cm-1_per_GPa": -0.6, "kinetic_energy_and_motion": "O 85%"}, {"frequency_cm-1": 283, "symmetry": "Au", "allowed_in": "infrared", "gruneisen_parameter": -0.03, "slope_cm-1_per_GPa": -0.2, "kinetic_energy_and_motion": "O 75%, Cu 16%; bends VO₄ groups"}, {"frequency_cm-1": 306, "symmetry": "Ag", "allowed_in": "Raman", "gruneisen_parameter": 0.48, "slope_cm-1_per_GPa": 3.0, "kinetic_energy_and_motion": "O 71%, V 19%"}, {"frequency_cm-1": 322, "symmetry": "Au", "allowed_in": "infrared", "gruneisen_parameter": 0.39, "slope_cm-1_per_GPa": 2.6, "kinetic_energy_and_motion": "O 56%, Cu 24%, V 20%"}, {"frequency_cm-1": 325, "symmetry": "Ag", "allowed_in": "Raman", "gruneisen_parameter": 0.16, "slope_cm-1_per_GPa": 1.1, "kinetic_energy_and_motion": "O 79%; bends VO₄ groups"}, {"frequency_cm-1": 353, "symmetry": "Au", "allowed_in": "infrared", "gruneisen_parameter": 0.1, "slope_cm-1_per_GPa": 0.7, "kinetic_energy_and_motion": "Cu 46%, V 32%, O 23%"}, {"frequency_cm-1": 353, "symmetry": "Ag", "allowed_in": "Raman", "gruneisen_parameter": 0.58, "slope_cm-1_per_GPa": 4.2, "kinetic_energy_and_motion": "O 56%, Cu 22%, V 21%"}, {"frequency_cm-1": 392, "symmetry": "Au", "allowed_in": "infrared", "gruneisen_parameter": 0.42, "slope_cm-1_per_GPa": 3.4, "kinetic_energy_and_motion": "O 72%, Cu 24%; stretches Cu–O"}, {"frequency_cm-1": 396, "symmetry": "Ag", "allowed_in": "Raman", "gruneisen_parameter": -0.12, "slope_cm-1_per_GPa": -1.0, "kinetic_energy_and_motion": "O 83%; bends VO₄ groups"}, {"frequency_cm-1": 423, "symmetry": "Ag", "allowed_in": "Raman", "gruneisen_parameter": -0.05, "slope_cm-1_per_GPa": -0.5, "kinetic_energy_and_motion": "O 77%; bends VO₄ groups"}, {"frequency_cm-1": 458, "symmetry": "Au", "allowed_in": "infrared", "gruneisen_parameter": 0.16, "slope_cm-1_per_GPa": 1.5, "kinetic_energy_and_motion": "O 81%; bends VO₄ groups"}, {"frequency_cm-1": 463, "symmetry": "Ag", "allowed_in": "Raman", "gruneisen_parameter": 0.17, "slope_cm-1_per_GPa": 1.6, "kinetic_energy_and_motion": "O 93%; bends VO₄ groups"}, {"frequency_cm-1": 480, "symmetry": "Au", "allowed_in": "infrared", "gruneisen_parameter": -0.12, "slope_cm-1_per_GPa": -1.2, "kinetic_energy_and_motion": "O 85%; bends VO₄ groups"}, {"frequency_cm-1": 533, "symmetry": "Ag", "allowed_in": "Raman", "gruneisen_parameter": 0.68, "slope_cm-1_per_GPa": 7.5, "kinetic_energy_and_motion": "O 94%; bends VO₄ groups"}, {"frequency_cm-1": 559, "symmetry": "Au", "allowed_in": "infrared", "gruneisen_parameter": 0.83, "slope_cm-1_per_GPa": 9.6, "kinetic_energy_and_motion": "O 85%; bends VO₄ groups"}, {"frequency_cm-1": 706, "symmetry": "Au", "allowed_in": "infrared", "gruneisen_parameter": 0.52, "slope_cm-1_per_GPa": 7.6, "kinetic_energy_and_motion": "O 72%, V 28%; stretches V–O antisymmetrically"}, {"frequency_cm-1": 734, "symmetry": "Ag", "allowed_in": "Raman", "gruneisen_parameter": 0.3, "slope_cm-1_per_GPa": 4.6, "kinetic_energy_and_motion": "O 72%, V 27%; stretches V–O antisymmetrically"}, {"frequency_cm-1": 756, "symmetry": "Au", "allowed_in": "infrared", "gruneisen_parameter": 0.14, "slope_cm-1_per_GPa": 2.1, "kinetic_energy_and_motion": "O 72%, V 28%; stretches V–O antisymmetrically"}, {"frequency_cm-1": 778, "symmetry": "Ag", "allowed_in": "Raman", "gruneisen_parameter": 0.37, "slope_cm-1_per_GPa": 6.0, "kinetic_energy_and_motion": "O 81%, V 19%; stretches V–O antisymmetrically"}, {"frequency_cm-1": 792, "symmetry": "Au", "allowed_in": "infrared", "gruneisen_parameter": -0.14, "slope_cm-1_per_GPa": -2.3, "kinetic_energy_and_motion": "O 86%; stretches V–O"}, {"frequency_cm-1": 798, "symmetry": "Ag", "allowed_in": "Raman", "gruneisen_parameter": -0.32, "slope_cm-1_per_GPa": -5.3, "kinetic_energy_and_motion": "O 76%, V 24%; stretches V–O antisymmetrically"}, {"frequency_cm-1": 880, "symmetry": "Au", "allowed_in": "infrared", "gruneisen_parameter": 0.07, "slope_cm-1_per_GPa": 1.3, "kinetic_energy_and_motion": "O 81%, V 19%; stretches V–O"}, {"frequency_cm-1": 900, "symmetry": "Ag", "allowed_in": "Raman", "gruneisen_parameter": 0.21, "slope_cm-1_per_GPa": 4.0, "kinetic_energy_and_motion": "O 82%, V 18%; stretches V–O"}], "bulk_modulus_GPa": 48, "percent_change_of_axes_for_1_percent_of_volume": {"a": 0.11, "b": 0.66, "c": 0.09}}, "measured": ["Measured: bulk modulus 52 GPa (high-pressure synchrotron X-ray diffraction)."], "structure": {"cell": {"a": 5.079, "b": 5.415, "c": 6.501, "alpha": 69.46, "beta": 87.89, "gamma": 68.81}, "sites": [["Cu", "1a", 0, 0, 0], ["Cu", "2i", 0.2636, 0.1872, 0.329], ["V", "2i", 0.3668, 0.3421, 0.7853], ["O", "2i", 0.1374, 0.6698, 0.6518], ["O", "2i", 0.2282, 0.1975, 0.0325], ["O", "2i", 0.3106, 0.6444, 0.167], ["O", "2i", 0.3796, 0.1396, 0.6222]], "relaxed_in": "r²SCAN", "starting_structure": "a measured one from the Crystallography Open Database"}, "ground_state": {"method": "r²SCAN", "program": "dft", "energy_above_hull_meV_per_atom": 7, "magnetic_order": "antiferromagnetic"}, "notes_on_the_results": {"notes": ["The lines at 76 and 82 cm⁻¹ move too unevenly on the two sides to have a single slope. Squeezing and stretching give Grüneisen parameters of 0.21 and −3.71 at 76 cm⁻¹; 5.38 and 1.42 at 82 cm⁻¹. Any other figure for such a line is the mean of the two sides', and counts as no value.", "A separate calculation of its harmonic spectrum, by frozen waves, found no imaginary mode at its own wavevectors.", "The remaining notes are on the crystal's structure and ground state.", "Another structure of this formula, a measured one (COD 9015127) in space group P2_1/c, lies 5 meV per atom below the crystal.", "Without a U, the gap in r²SCAN of a compound with moments on an open d shell can be several times too narrow."]}, "run_times": {"this_property": ["r²SCAN relaxation in a fixed cell, 11 runs (26 atoms, 140 k-points, spin-polarised): from 42 s (2 steps) to 2.0 min (6 steps) on 16 vCPUs (AMD EPYC), summing to 14 min.", "r²SCAN finite-difference Γ-point phonons with their ground state, 3 runs (26 atoms, 90 k-points, spin-polarised): 95 min to 1.9 h each on 16 vCPUs (AMD EPYC), summing to 5.2 h.", "Together these used 86 vCPU-hours."]}}